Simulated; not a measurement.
{"material": "amorphous SiO₂/largely crystalline HfO₂ with an oxide layer of Pr", "family": "dipole layers between amorphous silica and largely crystalline hafnia", "design": {"dopant": "Pr", "codopant": null, "share": 50}, "added_cations_1e14_per_cm2": {"Pr": 7.26}, "method": "Learned potentials made this structure. NEP89 quenched the two films, and PET-MAD relaxed them, and then, with every mass set to 25 u, melted the middle of the stack at 5000 K, held it at 3200 K for 4.5 ps, cooled it to 1400 K in 9 ps and then to 100 K, and relaxed it. r²SCAN in our DFT code at 500 eV (PAW, Γ point, dipole correction) then relaxed it for up to 12 steps, towards 0.12 eV/Å. Atoms tagged 0 stayed where the potentials put them, and those tagged 2 moved as one body. The undoped stacks' and crystalline oxides' values were calculated beforehand in our DFT code, with the same PAW files. A threshold shift is the vacuum step of a blank, which is the same stack with a layer of HfO₂, less this stack's. The learned potential is poor for open 4f shells, so it melted La in place of Pr, and only the DFT relaxation tells the two apart. There Pr is trivalent, with its 4f electrons held in the core, so their levels are left out of the gap.", "check_against_measurements": "This method missed its check: for six elements, differences between mean shifts were 0.32 V off, where 0.25 was allowed and predicting no change gives 0.44. That supports a large change's direction, and not its size. The other quantities are unchecked. No measured shift was compared for Pr.", "limits": "There is no silicon channel, gate metal or fixed charge, and the layer was put at the interface by hand. The potentials have no explicit long-range electrostatics. PET-MAD's energies favour large dipoles more than r²SCAN's do, so it probably exaggerates differences between layers. The slab's free faces can set its gap. The melt's height is fixed by an assumed volume for each oxide, which the added thickness mostly repeats.", "note": "This is one small glass. Its step scatters from glass to glass by 0.6 to 1.2 V, depending on the layer, so only the mean of many is a prediction. A state's shares are as our DFT code divides it among the atoms, and another division would give other shares.", "caution": "Some of these results are doubtful; see the notes after them.", "zero_of_the_shifts": "The blank only adds HfO₂ to HfO₂, which should shift nothing, yet its vacuum step lies 0.26 ± 0.05 V from that of the stack with no layer, for an unknown cause. So the zero of these shifts is unsure by about that much, and those from the blank were mostly more negative than the measured ones.", "threshold_shift_of_all_cells_V": {"mean": -0.682, "standard_error": 0.071, "cells": 128, "mean_from_the_stack_with_no_layer": -0.417}, "r2SCAN": {"vacuum_step_hafnia_less_silica_eV": -1.097, "slab_gap_eV": 4.092, "highest_filled_state_shares": {"O": 0.92, "Si": 0.0, "Hf": 0.02, "Pr": 0.05}, "lowest_empty_state_shares": {"O": 0.4, "Si": 0.0, "Hf": 0.6, "Pr": 0.0}, "threshold_shift_V": -0.593, "largest_force_left_eV_per_angstrom": 0.703, "dopants": {"Pr": {"effective_coordination_number": 5.8, "oxygen_bond_angstrom": 2.43, "share_of_its_oxygens_on_Si": 0.52, "share_of_its_oxygens_on_Hf": 0.55}}, "Si_O_Si_bridges": 40, "oxygens_on_one_Si": 16, "O_O_bonds": 0}, "structure_from_the_learned_potentials": {"cell_angstrom": [10.5, 10.5, 29.0], "elements": "O O O O O O O O O Si O O Si Si O Si Si Si O O O O O O O Si O O O O O Si O O O O O O O O O O Si Si Si O Si O O O Si O O O Si Si O O Si Si Si O Si O Si Si O O Si O Si Si O Hf O O O O O O O Hf Hf O O O Hf Hf O Hf O O O Hf Hf O Hf O O O Hf O O O O O O Hf O O O O Hf O O Hf O Hf Hf O O O O Hf O Hf O O O O O Hf O Hf Hf O Hf Hf O Hf O Hf O O O Pr Pr O Pr Pr O O O Pr O O O O O O Pr Pr O Pr", "tags": "10010001001010111010110111011000110111100011001000000010111011111011000022212112122111212112221111111212121121222111112212211211122222122122212211111111111111111111", "positions_angstrom": [[4.425, 8.712, 10.656], [7.977, 2.748, 6.681], [0.426, 9.484, 7.264], [3.928, 7.917, 14.14], [2.584, 2.646, 5.554], [4.185, 0.449, 6.015], [9.515, 9.741, 5.077], [1.835, 5.694, 9.831], [2.039, 4.202, 7.58], [7.746, 1.691, 7.877], [9.971, 8.973, 12.188], [6.371, 1.012, 7.42], [2.514, 0.664, 9.161], [0.568, 9.525, 5.637], [5.765, 3.455, 13.408], [5.387, 5.295, 9.491], [0.482, 9.468, 13.393], [9.56, 9.828, 8.052], [6.768, 1.789, 11.834], [1.297, 8.131, 5.14], [8.437, 6.19, 10.001], [2.593, 9.507, 9.065], [8.597, 4.931, 5.44], [5.74, 3.464, 16.354], [7.556, 2.164, 9.399], [0.783, 1.758, 14.252], [0.085, 3.268, 6.052], [7.384, 6.902, 12.469], [5.956, 6.687, 10.164], [8.351, 9.051, 7.296], [9.152, 0.88, 7.881], [5.559, 10.349, 6.673], [0.994, 2.224, 12.737], [4.147, 0.692, 9.637], [2.138, 6.81, 7.316], [0.086, 2.829, 15.218], [9.883, 9.35, 9.546], [9.06, 3.261, 11.279], [3.306, 3.48, 12.433], [9.245, 4.48, 8.024], [2.243, 1.184, 7.706], [7.773, 6.522, 7.391], [6.247, 1.835, 13.363], [7.634, 7.265, 14.067], [9.147, 3.828, 6.516], [1.614, 5.299, 5.257], [4.71, 4.235, 12.395], [8.038, 7.598, 5.054], [1.598, 0.23, 5.304], [6.657, 4.666, 8.651], [1.607, 3.85, 6.062], [4.051, 5.562, 8.574], [10.165, 6.702, 6.42], [6.602, 9.758, 5.533], [8.108, 2.033, 10.924], [1.216, 6.734, 5.981], [1.715, 1.537, 10.22], [4.522, 5.751, 13.027], [4.266, 9.529, 9.291], [2.69, 1.112, 6.137], [7.364, 7.122, 10.867], [6.287, 6.711, 14.833], [9.095, 9.55, 10.944], [7.723, 8.699, 10.726], [4.687, 6.539, 14.52], [8.066, 5.465, 8.571], [5.107, 4.377, 10.816], [8.887, 0.614, 11.137], [8.619, 6.443, 6.018], [5.19, 9.317, 7.905], [2.451, 5.576, 8.328], [8.099, 9.102, 5.684], [5.587, 3.903, 22.128], [4.117, 7.403, 23.516], [2.821, 2.156, 23.891], [1.798, 3.988, 18.073], [5.264, 9.153, 23.941], [4.39, 1.371, 16.752], [6.85, 7.54, 18.298], [8.116, 3.904, 21.938], [7.103, 3.768, 18.267], [6.703, 5.653, 22.419], [1.453, 2.156, 22.416], [1.633, 0.092, 18.111], [9.498, 5.594, 19.945], [6.915, 9.199, 20.297], [1.454, 9.155, 22.413], [0.348, 5.626, 18.25], [0.015, 2.153, 23.942], [5.873, 9.311, 18.509], [9.468, 9.298, 19.779], [2.822, 9.158, 23.888], [2.82, 5.659, 23.89], [4.117, 0.403, 23.518], [8.394, 3.885, 19.763], [8.545, 1.728, 16.642], [2.856, 4.014, 19.781], [9.556, 7.274, 18.116], [2.03, 2.12, 20.202], [4.059, 8.557, 18.784], [0.275, 6.38, 14.517], [2.867, 7.405, 21.931], [7.974, 8.782, 14.506], [5.262, 5.652, 23.941], [1.176, 5.827, 12.837], [8.071, 5.656, 23.895], [6.943, 2.141, 20.281], [7.938, 10.386, 15.906], [0.337, 3.906, 22.129], [0.648, 8.301, 14.499], [0.338, 7.405, 22.128], [0.015, 9.155, 23.941], [9.368, 7.404, 23.521], [2.297, 1.407, 14.84], [6.995, 5.649, 20.234], [5.793, 2.113, 18.129], [4.946, 0.892, 13.606], [2.83, 7.352, 19.795], [4.116, 3.902, 23.519], [8.117, 0.405, 21.937], [4.048, 5.767, 19.614], [8.073, 2.157, 23.896], [8.118, 7.404, 21.937], [2.834, 0.328, 19.726], [1.582, 5.63, 20.222], [6.704, 2.155, 22.421], [6.072, 9.616, 16.426], [0.734, 5.66, 16.211], [9.538, 4.112, 17.846], [2.867, 0.405, 21.932], [5.589, 0.405, 22.129], [9.37, 0.403, 23.52], [0.338, 0.405, 22.125], [1.452, 5.656, 22.415], [0.234, 8.973, 18.279], [5.264, 2.154, 23.946], [6.705, 9.154, 22.418], [8.281, 0.508, 19.917], [5.591, 7.404, 22.128], [9.367, 3.904, 23.523], [8.072, 9.157, 23.894], [8.266, 7.279, 19.764], [2.864, 3.905, 21.934], [0.014, 5.655, 23.943], [4.383, 3.377, 18.703], [3.971, 10.132, 15.411], [2.884, 7.46, 11.863], [8.79, 6.172, 14.503], [3.094, 1.173, 12.1], [5.621, 5.576, 17.998], [9.506, 2.058, 19.642], [9.614, 9.868, 16.908], [1.961, 9.604, 12.699], [0.739, 3.972, 11.237], [7.354, 1.465, 14.473], [1.774, 9.142, 20.306], [1.591, 7.396, 18.233], [4.734, 0.56, 19.234], [10.462, 0.308, 14.166], [4.113, 5.701, 15.765], [3.484, 3.376, 16.005], [8.049, 3.646, 15.795], [7.18, 0.423, 18.223], [0.199, 2.035, 17.555]]}, "structure_after_r2SCAN": {"cell_angstrom": [10.5, 10.5, 29.0], "elements": "O O O O O O O O O Si O O Si Si O Si Si Si O O O O O O O Si O O O O O Si O O O O O O O O O O Si Si Si O Si O O O Si O O O Si Si O O Si Si Si O Si O Si Si O O Si O Si Si O Hf O O O O O O O Hf Hf O O O Hf Hf O Hf O O O Hf Hf O Hf O O O Hf O O O O O O Hf O O O O Hf O O Hf O Hf Hf O O O O Hf O Hf O O O O O Hf O Hf Hf O Hf Hf O Hf O Hf O O O Pr Pr O Pr Pr O O O Pr O O O O O O Pr Pr O Pr", "tags": "10010001001010111010110111011000110111100011001000000010111011111011000022212112122111212112221111111212121121222111112212211211122222122122212211111111111111111111", "positions_angstrom": [[4.188, 8.338, 10.438], [7.977, 2.748, 6.681], [0.426, 9.484, 7.264], [3.578, 7.704, 13.863], [2.584, 2.646, 5.554], [4.185, 0.449, 6.015], [9.515, 9.741, 5.077], [1.747, 5.765, 9.781], [2.039, 4.202, 7.58], [7.746, 1.691, 7.877], [9.851, 8.864, 12.104], [6.371, 1.012, 7.42], [2.269, 0.213, 8.955], [0.568, 9.525, 5.637], [4.808, 2.939, 13.048], [5.37, 5.25, 9.459], [0.286, 9.414, 13.331], [9.56, 9.828, 8.052], [6.406, 1.641, 11.614], [1.297, 8.131, 5.14], [8.488, 6.162, 9.992], [2.609, 9.164, 8.57], [8.597, 4.931, 5.44], [5.441, 3.386, 15.799], [7.547, 2.191, 9.376], [0.377, 1.795, 13.777], [0.085, 3.268, 6.052], [7.341, 6.676, 12.379], [5.963, 6.606, 10.127], [8.351, 9.051, 7.296], [9.152, 0.88, 7.881], [5.559, 10.349, 6.673], [0.553, 2.2, 12.247], [3.825, 0.38, 9.689], [2.138, 6.81, 7.316], [-0.364, 2.822, 14.728], [9.748, 9.266, 9.533], [8.617, 3.279, 11.475], [2.705, 3.588, 11.686], [9.245, 4.48, 8.024], [2.243, 1.184, 7.706], [7.773, 6.522, 7.391], [5.678, 1.465, 13.039], [7.355, 7.019, 13.975], [9.147, 3.828, 6.516], [1.614, 5.299, 5.257], [4.179, 4.063, 12.029], [8.038, 7.598, 5.054], [1.598, 0.23, 5.304], [6.657, 4.666, 8.651], [1.607, 3.85, 6.062], [4.051, 5.562, 8.574], [10.165, 6.702, 6.42], [6.602, 9.758, 5.533], [7.854, 1.984, 10.952], [1.216, 6.734, 5.981], [1.228, 0.643, 10.032], [4.092, 5.495, 12.835], [4.148, 9.297, 9.174], [2.69, 1.112, 6.137], [7.339, 7.05, 10.828], [5.932, 6.5, 14.563], [8.951, 9.522, 10.912], [7.592, 8.64, 10.736], [4.33, 6.349, 14.279], [8.066, 5.465, 8.571], [5.019, 4.243, 10.683], [8.677, 0.572, 11.147], [8.619, 6.443, 6.018], [5.19, 9.317, 7.905], [2.451, 5.576, 8.328], [8.099, 9.102, 5.684], [5.291, 3.544, 21.482], [3.822, 7.044, 22.87], [2.526, 1.798, 23.244], [1.556, 3.61, 17.461], [4.968, 8.794, 23.295], [4.086, 1.263, 16.138], [6.572, 7.26, 17.664], [7.821, 3.546, 21.292], [6.887, 3.456, 17.656], [6.408, 5.294, 21.773], [1.157, 1.797, 21.77], [1.46, -0.27, 17.392], [9.208, 5.303, 19.352], [6.614, 8.883, 19.667], [1.159, 8.796, 21.767], [0.108, 5.302, 17.734], [-0.28, 1.794, 23.296], [5.517, 9.004, 17.917], [9.157, 8.869, 19.264], [2.527, 8.799, 23.242], [2.525, 5.3, 23.243], [3.822, 0.044, 22.872], [8.152, 3.539, 19.153], [8.272, 1.494, 16.139], [2.595, 3.647, 19.169], [9.331, 6.965, 17.474], [1.767, 1.742, 19.541], [3.69, 8.417, 18.406], [-0.105, 6.391, 14.362], [2.572, 7.046, 21.285], [7.782, 8.516, 14.352], [4.966, 5.294, 23.295], [0.674, 5.899, 12.623], [7.776, 5.297, 23.249], [6.703, 1.778, 19.64], [7.536, 10.194, 15.57], [0.041, 3.547, 21.483], [0.387, 8.315, 14.526], [0.042, 7.046, 21.482], [-0.28, 8.796, 23.295], [9.072, 7.046, 22.875], [1.915, 1.519, 14.341], [6.71, 5.315, 19.61], [5.503, 1.852, 17.475], [4.509, 0.357, 13.089], [2.525, 7.015, 19.195], [3.82, 3.543, 22.873], [7.822, 0.046, 21.29], [3.731, 5.46, 19.012], [7.778, 1.798, 23.25], [7.823, 7.045, 21.291], [2.591, -0.058, 19.074], [1.275, 5.259, 19.591], [6.409, 1.796, 21.775], [5.563, 9.36, 15.895], [0.636, 5.36, 15.706], [9.316, 3.8, 17.306], [2.571, 0.046, 21.286], [5.294, 0.046, 21.483], [9.074, 0.044, 22.874], [0.043, 0.046, 21.479], [1.157, 5.297, 21.769], [-0.011, 8.658, 17.773], [4.968, 1.795, 23.3], [6.41, 8.795, 21.772], [8.028, 0.142, 19.264], [5.296, 7.045, 21.482], [9.072, 3.545, 22.876], [7.777, 8.798, 23.248], [7.98, 6.986, 19.126], [2.569, 3.546, 21.288], [-0.281, 5.296, 23.297], [4.2, 3.108, 18.211], [3.405, 9.942, 14.97], [2.559, 7.397, 11.705], [8.448, 5.914, 14.526], [2.67, 1.213, 11.782], [5.383, 5.245, 17.474], [9.26, 1.692, 19.032], [9.273, 9.765, 16.661], [1.804, 9.572, 12.752], [0.274, 4.167, 11.058], [6.758, 1.203, 14.196], [1.36, 8.815, 19.645], [1.344, 7.078, 17.618], [4.463, 0.314, 18.576], [10.158, 0.297, 13.93], [3.759, 5.592, 15.557], [3.122, 3.278, 15.549], [7.776, 3.45, 15.295], [6.856, 0.081, 17.587], [-0.082, 1.68, 16.959]]}, "notes_on_the_results": {"known_limit": "Where our DFT code holds a lanthanide's 4f shell in the core, it uses pslibrary's PAW files with an added f projector. That projector was set by agreement with VASP, so a repeat in VASP isn't wholly independent. "}, "run_times": ["melt and quench of 2 cells with the learned potential PET-MAD, 64 runs (164 atoms): 1,977 to 4,476 s each on 4 vCPUs (AMD EPYC, Intel Xeon).", "r²SCAN relaxation in our DFT code, 128 runs (164 atoms): 141 to 1,120 s each on 16 vCPUs (AMD EPYC, Intel Xeon).", "HSE06 single point in our DFT code, 4 runs (164 atoms): 504 to 854 s each on 16 vCPUs (AMD EPYC, Intel Xeon)."]}